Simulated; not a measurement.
{"formula": "Fe", "space_group": "Pm-3n", "property": "magnetocrystalline anisotropy and orbital moments", "method": {"name": "r²SCAN with spin–orbit coupling, by second variation with a local stand-in for r²SCAN's exchange–correlation kernel in the spins' response", "program": "dft", "known_error": "We haven't tested its orbital moments against measurements."}, "notes": ["Orbital moments are means over a site's atoms, within atomic spheres, in second variation, and positive where parallel to the atom's spin.", "The finest k-mesh has 500 points, with 64 empty bands and a smearing of 0.1 eV.", "An element's sites are numbered as they come in the structure.", "The remaining notes are on the crystal's structure and ground state.", "r²SCAN can give a metal moments that are too large, or that the real one lacks, and can choose the wrong order."], "caution": "The crystal's structure or ground state is in some doubt; see the notes after the results.", "values": {"anisotropy_constant_MJ_per_m3": null, "spin_magnetisation_T": 2.61, "orbital_moments_μB": {"spins along a": {"Fe1": 0.033, "Fe2": 0.034}}}, "measured": ["Measured on Fe (bcc, Im-3m): saturation magnetisation 2.14 T.", "Measured on Fe (Im-3m): saturation magnetisation 2.2 T (99% Fe).", "Measured on Fe (Im-3m): saturation magnetisation 2.145 T (300 K)."], "structure": {"cell": {"a": 4.58}, "sites": [["Fe", "2a", 0, 0, 0], ["Fe", "6c", 0.25, 0, 0.5]], "relaxed_in": "r²SCAN", "starting_structure": "a calculated one from the Alexandria database"}, "ground_state": {"method": "r²SCAN", "program": "dft", "energy_above_hull_meV_per_atom": 81, "magnetic_order": "ferromagnetic"}, "notes_on_the_results": {"notes": ["Spin–orbit coupling is added to the collinear state by second variation. In r²SCAN the spin moments within atomic spheres are Fe1 2.86, Fe2 2.80 μB.", "The crystal and its order are cubic, so to second order in the coupling no direction is favoured. The fourth-order constant that is left isn't calculated. In a metal it is usually some hundredths of a MJ/m³, but can be much more where an atom has a large orbital moment.", "The remaining notes are on the crystal's structure and ground state.", "Another structure of this formula, a measured one (COD 9006587) in space group Im-3m, lies 81 meV per atom below the crystal."]}, "run_times": {"this_property": ["r²SCAN single point with force-theorem magnetic anisotropy (8 atoms, 500 k-points, spin-polarised): 42 s on 4 vCPUs (AMD EPYC)."]}}